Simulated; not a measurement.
{"formula": "AuI", "space_group": "P4_2/ncm", "property": "relaxed structure and ground state", "method": {"name": "r²SCAN+D3", "program": "dft", "in_general": "The crystal is relaxed with density functional theory in a plane-wave PAW code, using r²SCAN+D3, with spin. That is r²SCAN, a meta-GGA functional, with the D3(BJ) correction for dispersion forces. DFT starts from a learned potential's guess (PET-MAD or PET-OMat) where that lies near the starting structure, and from the starting structure too where the guess goes far. A few collinear magnetic orders are tried wherever a moment survives, and the relaxation keeps the starting symmetry unless such an order lowers it. All this is at 0 K, for perfectly ordered crystals, without zero-point energy, spin–orbit coupling or a Hubbard U. D3 adds an attraction between pairs of atoms, whose strength goes by their elements and their numbers of neighbours. It is used with Becke–Johnson damping and without its three-body term. D4 has one, but its pair terms differ too, since they depend on charges and have other fitted numbers. In the binding between layers, chains or molecules, that difference outweighed the triples in about half of 38 crystals that we compared. For some elements the pairs' strength can change abruptly with the number of neighbours, which put steps of up to 75 meV per atom in the energies of their measured crystals as we scaled the cells. Such steps turned up with Cr, Mn, Fe, Co, Ni, Ge, Mo, Tc, Ru, Pd, In, Sn, W, Re, Tl and Pb, though seldom with some of them.", "caveats": ["Spin–orbit coupling, which is left out, may narrow this gap. In our tests on 207 iodides, pooled over methods from PBE and r²SCAN to hybrids and G₀W₀, it took 0.2 eV off the gap in the median, and up to 0.5."]}, "values": {"volume_Å3_per_atom": 32.32, "density_g_per_cm3": 8.32, "formation_energy_eV_per_atom": -0.033, "band_gap_eV": 1.71, "least_direct_gap_eV": 2.11, "magnetic_order": "none"}, "structure": {"origin_choice": 2, "cell": {"a": 4.289, "c": 14.053}, "sites": [["Au", "4c", 0, 0, 0.5], ["I", "4e", 0.25, 0.25, 0.1526]], "relaxed_in": "r²SCAN+D3", "starting_structure": "a measured one from the Crystallography Open Database", "before_relaxation": {"space_group": "P4_2/ncm", "origin_choice": 2, "cell": {"a": 4.35, "c": 13.73}, "sites": [["Au", "4c", 0, 0, 0.5], ["I", "4e", 0.25, 0.25, 0.153]]}}, "measured": ["Measured at an unlisted temperature: a = 4.350 Å and c = 13.730 Å (Wyckoff, Crystal Structures, volume 1, 1963; COD 9008986). The relaxed volume is 0.5% smaller. In the measured cell, the relaxed fractional coordinates put every atom within 0.01 Å of its measured place."], "notes_on_the_results": {"notes": ["Relaxed AuI: space group P4_2/ncm, 8 atoms in the primitive cell, 32.32 Å³ per atom, 8.32 g/cm³", "Neighbours: Au has 2 I at 2.63 Å (180° apart) and 4 Au at 3.03 Å. I has 2 Au at 2.63 Å (71° apart).", "The strongest bonds, judged by their lengths, form layers, and the shortest contact between those is I–I at 4.09 Å.", "Formation energy: −0.033 eV per atom, from fcc Au (space group Fm-3m) and solid I₂ (space group Cmce).", "Magnetism: no moments survive from a start with parallel spins.", "Band gap (r²SCAN+D3): 1.71 eV, indirect, from Γ to a point near k = (0.47, 0, 0). The least direct gap is 2.11 eV, at Γ. Spin–orbit coupling, which is left out, may narrow this gap. In our tests on 207 iodides, pooled over methods from PBE and r²SCAN to hybrids and G₀W₀, it took 0.2 eV off the gap in the median, and up to 0.5. Here k is in the reciprocal axes of the conventional cell."]}, "run_times": {"this_calculation": ["r²SCAN+D3 single point (8 atoms, 32 k-points, spin-polarised): 14 s on 4 vCPUs (AMD EPYC).", "r²SCAN+D3 relaxation, 2 runs (8 atoms): 14 s (32 k-points, 7 steps) and 22 s (144 k-points, 5 steps) on 4 vCPUs (AMD EPYC).", "r²SCAN+D3 single point with band energies, 3 runs (8 atoms, 32 k-points): from 6 s (bands at 7 k-points) to 10 s (bands at 30 k-points) on 4 vCPUs (AMD EPYC), summing to 26 s.", "s-dftd3, D3 dispersion energies at several volumes (8 atoms): 1 s on 4 vCPUs (Intel Xeon).", "Together these used 5.1 vCPU-minutes."]}}